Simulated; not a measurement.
{"formula": "Tl3AcPu2Se6", "space_group": "C2/m", "property": "Bader charges", "method": {"name": "r²SCAN+rVV10, with Bader's analysis of the density", "program": "our DFT code", "known_error": "In our tests on over 100 crystals, our DFT code's and VASP's mean charges of an element differed by 0.01 e in the median, and by about 0.3 e at most, in perchlorates, where our DFT code's match a calculation with all the electrons."}, "notes": ["A Bader charge is not an oxidation state: in a salt it's usually smaller, and in an alloy it also counts how the atoms share the space.", "Our own script averages the atoms' charges, and gives any maximum of the density on a bond between two like atoms of a non-metal or metalloid to those atoms.", "The values leave out spin–orbit coupling.", "The remaining notes are on the crystal's structure and ground state.", "A partly filled 5f shell has several states in r²SCAN, and a calculation can end in one that is up to 0.1 eV per atom above the lowest, with another gap and another ranking of the magnetic orders.", "r²SCAN puts the filled 5f levels of plutonium too high and the empty ones too low, so the real gap may be much wider than r²SCAN's.", "With spin–orbit coupling a gap in r²SCAN+rVV10 is usually too narrow, so it needn't be nearer the real one than the gap without.", "r²SCAN+rVV10 can choose the wrong magnetic order, or give one to a crystal that really has none."], "caution": "The crystal's structure or ground state is in some doubt; see the notes after the results.", "values": {"mean_charges_e": {"Tl": 0.55, "Ac": 1.98, "Pu": 1.72, "Se": -1.18}, "mean_basin_volumes_Å3": {"Tl": 32.0, "Ac": 25.6, "Pu": 22.0, "Se": 34.8}}, "structure": {"cell": {"a": 7.578, "b": 13.013, "c": 7.992, "beta": 108.27}, "sites": [["Tl", "2a", 0, 0, 0], ["Tl", "4g", 0, 0.3361, 0], ["Ac", "2d", 0, 0.5, 0.5], ["Pu", "4h", 0, 0.167, 0.5], ["Se", "4i", 0.2214, 0, 0.7096], ["Se", "8j", 0.2455, 0.3255, 0.7145]], "relaxed_in": "r²SCAN+rVV10", "starting_structure": "a calculated one from the Alexandria database"}, "ground_state": {"method": "r²SCAN+rVV10", "program": "our DFT code", "energy_above_hull_meV_per_atom": 15, "magnetic_order": "antiferromagnetic"}, "notes_on_the_results": {"notes": ["The remaining notes are on the crystal's structure and ground state.", "The ground state's moments on plutonium are the spins alone, without the orbital moments that spin–orbit coupling brings. The real moments on plutonium, and their order, may be quite different, or they may vanish.", "The ground state's band edges weren't searched for again with spin–orbit coupling, so its gap with that may be too wide."]}, "run_times": {"this_property": ["Our DFT code, r²SCAN+rVV10 single point with Bader charges (24 atoms, 72 k-points, spin-polarised): 95 s on 16 vCPUs (AMD EPYC)."]}}